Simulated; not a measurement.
{"formula": "Ba2BiSbO6", "space_group": "R-3", "property": "point defect", "of": {"defect": "Ba vacancy"}, "method": {"name": "r²SCAN supercell at one k-point, searched from several starting structures in PBEsol, corrected for its size, and set against HSE06's band edges", "program": "VASP 6.6.1, with our DFT code for the band edges and the permittivity, and pydefect 0.10.1 for the correction"}, "notes": ["Charges from +2 to −2 were calculated, in a supercell of 60 atoms whose images lie 10.4 Å apart. There, at one mean-value k-point, away from Γ, VASP relaxed 36 defect structures with PBEsol, and then, with r²SCAN, the best at each charge that the defect held. A relaxation stops, often at its first step in the second functional, once it is predicted to gain under 4 meV more in the first or 8 meV in the second, and that gain is counted. One that runs out of steps may have up to 50 meV left. The size correction (after Kumagai and Oba) uses a static permittivity of 29 to 35 by axis.", "The band edges are HSE06's, by our DFT code, 2.9 eV apart. Aligned by the mean electrostatic potential, HSE06's valence-band top lies 0.41 eV below r²SCAN's, and its conduction-band bottom 0.14 eV above r²SCAN's, whose gap is 2.31 eV with the supercell's settings. These values leave out spin–orbit coupling, which narrows the ground state's gap by 0.27 eV. Unless it is said below, a deep level stays put while those edges move, so its depth changes by that edge's shift.", "The remaining notes are on the crystal's structure and ground state.", "With spin–orbit coupling a gap in r²SCAN is usually too narrow, so it needn't be nearer the real one than the gap without."], "caution": "Some of these results are doubtful; see the notes after them.", "values": {"stable_charges": null, "transition_levels": null, "formation_energy_with_fermi_level_at_valence_band_top_eV": null, "formation_energy_with_fermi_level_in_mid_gap_eV": null}, "structure": {"cell": {"a": 6.08, "c": 14.73}, "sites": [["Ba", "6c", 0, 0, 0.251], ["Bi", "3a", 0, 0, 0], ["Sb", "3b", 0, 0, 0.5], ["O", "18f", 0.027, 0.4679, 0.2448]], "relaxed_in": "r²SCAN", "starting_structure": "a measured one from the Crystallography Open Database"}, "ground_state": {"method": "r²SCAN", "program": "our DFT code", "energy_above_hull_meV_per_atom": 0, "magnetic_order": "none"}, "notes_on_the_results": {"notes": ["The defect's levels aren't settled, since at a charge of −1 the whole cell rearranged. Started from the same rearrangement, the perfect supercell gains nothing that matters in PBEsol, so the rearrangement is the defect's own, and reaches too far for this cell.", "The study goes on without counting those runs of the defect, so none of the numbers below is settled. That leaves no calculated state at a charge of −1, though one there may be stable. It may lie far lower, so any formation energy below may be far too high, and any charge beyond those that were calculated is a guess. As the Fermi level rises through the gap, the defect's charge goes from 0 to −2. (0/−2) isn't settled: at a charge of −1, a state that holds its hole may be missing. The charge of 0 may not be stable at all, since the state at a charge of −1 may lie lower. At a charge of 0 the hole has a wide orbital made of the band's own states, so that hole's energy is counted from the valence-band top, and moves with it from r²SCAN to HSE06.", "At a charge of −2, its 12 nearest O (at first 2.77 to 3.32 Å away) move about 0.15 Å outwards. At a charge of 0, its 12 nearest O (at first 2.77 to 3.32 Å away) move by up to 0.4 Å outwards and 0.1 Å inwards.", "Formation energy, not settled: −0.02 eV with the Fermi level in mid-gap (2.53 eV at the valence-band top and −2.89 eV at the conduction-band bottom), under the conditions of growth that favour the defect most, with a chemical potential, counted from the element at 0 K, of −5.44 eV for Ba, in equilibrium with O₂ gas at 1000 K and 1 bar, solid BaSb₂O₆ from the Materials Project and solid Bi₂O₃ from the Materials Project. Under the conditions that favour it least, it costs 2.19 eV more. Where the energy is below zero, the defect would form until it had moved the Fermi level.", "At a charge of +2, 0 and −1 at least one starting structure didn't settle, or rearranged the whole cell, and is left out. At a charge of 0 or above, the vacancy's holes can bond the anions around it in many ways. So further starting structures brought those anions together, or moved one towards the empty site. The most promising new structures, if any, were also relaxed in r²SCAN, and count where it finds them clearly lower. A still lower one isn't ruled out.", "These further numbers aren't settled. By r²SCAN's own states, at +2, 0 and −2, (0/−2) lies 0.16 eV above the valence-band top. A carrier in a wide orbital is counted from its band edge there, and moves with it from r²SCAN to HSE06. The energy of so spread a hole depends on the cell. At its one k-point, the perfect crystal's highest filled level lies 0.04 eV below the valence-band top. With a calculated band mass of 0.77 free-electron masses, a hydrogen-like model would bind the hole at a charge of −1 by roughly 0.045 eV.", "The remaining notes are on the crystal's structure and ground state.", "Without spin–orbit coupling, a wide gap in r²SCAN of an oxide of Bi is typically within about 10% of the measured edge of absorption."], "on_the_method": {"known_error": "This sort of defect wasn't checked systematically, but donors' levels deeper than 0.1 eV were 0.4 eV from measured ones on average, and anion vacancies' 0.6 eV; formation energies were 0.5 eV off for Schottky and Frenkel pairs, nearly all in halides, and a like calculation of neutral oxygen vacancies was 0.8 eV off."}}, "run_times": {"this_property": ["Our DFT code, r²SCAN single point (10 atoms, 4×4×4 k-mesh): 6 s on 4 vCPUs (AMD EPYC).", "Our DFT code, HSE06 single point with band energies (10 atoms, 4×4×4 k-mesh, bands at 2 k-points): 34 s on 16 vCPUs (AMD EPYC).", "Our DFT code, r²SCAN single point with band energies (10 atoms, 5×5×5 k-mesh, bands at 4 k-points): 9 s on 4 vCPUs (AMD EPYC).", "Our DFT code, r²SCAN DFPT Γ-point phonons, permittivity and Born charges with their ground state (10 atoms, 4×4×4 k-mesh, further k-points of its own for the field's response): 26 s on 16 vCPUs (AMD EPYC).", "pydefect, finite-size charge corrections, 28 runs: 2 to 3 s each on 4 vCPUs (AMD EPYC), summing to 65 s.", "Its runs, timed or not, include those on the perfect crystal, and any on an element, but not those behind its hull of competing phases."]}}